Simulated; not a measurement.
{"formula": "Mg5PdIn6", "space_group": "Immm", "property": "electric field gradients and quadrupole couplings", "method": {"name": "r²SCAN", "program": "our DFT code", "known_error": "In our tests on 74 crystals, 83 quadrupole couplings of various elements lay typically 10% from the measured ones, and within 25% four times in five, though small ones can be far off."}, "notes": ["The gradients are for atoms at rest. Vzz is the tensor's principal value of largest size. A coupling is the size of eQVzz/h, for the isotope's tabulated quadrupole moment Q (Stone, IAEA, INDC(NDS)-0833, 2021). A site's number counts its element's sites in the structure's order.", "Spin–orbit coupling is left out, which can move the gradients at and beside In. In our tests it moved some heavy elements' by next to nothing, and Bi's in Bi₂Se₃ by over half.", "The gradient at Pd is what is left of large parts that cancel. In our repeats of gradients over 0.3 × 10²¹ V/m² that passed our other checks, our DFT code's and VASP's sizes differed by over a quarter at 3 of 36 sites of Pd and 12 of 55 of Pt."], "caution": "Some of these results are doubtful; see the notes after them.", "values": {"sites": {"Mg1": {"Vzz_1e21_V_per_m2": -0.21, "asymmetry": 0.24, "isotope": "25Mg", "quadrupole_coupling_size_MHz": 0.991, "highest_NQR_line_MHz": 0.294}, "Mg2": {"Vzz_1e21_V_per_m2": -0.24, "asymmetry": 0.64, "isotope": "25Mg", "quadrupole_coupling_size_MHz": 1.16, "highest_NQR_line_MHz": 0.325}, "Mg3": {"Vzz_1e21_V_per_m2": null}, "Pd": {"Vzz_1e21_V_per_m2": -2.09, "asymmetry": 0.05, "isotope": "105Pd", "quadrupole_coupling_size_MHz": 33.4, "highest_NQR_line_MHz": 10.0}, "In1": {"Vzz_1e21_V_per_m2": 3.4, "asymmetry": 0.57, "Vzz_axis": "along a", "isotope": "115In", "quadrupole_coupling_size_MHz": 63.4, "highest_NQR_line_MHz": 10.3}, "In2": {"Vzz_1e21_V_per_m2": -3.99, "asymmetry": 0.3, "Vzz_axis": "at 58° to its shortest bond (to Pd)", "isotope": "115In", "quadrupole_coupling_size_MHz": 74.4, "highest_NQR_line_MHz": 12.3}}}, "structure": {"cell": {"a": 4.465, "b": 8.68, "c": 13.347}, "sites": [["Mg", "2a", 0, 0, 0], ["Mg", "4i", 0, 0, 0.3457], ["Mg", "4j", 0.5, 0, 0.1672], ["Pd", "2d", 0.5, 0, 0.5], ["In", "4h", 0, 0.2482, 0.5], ["In", "8l", 0, 0.2541, 0.1631]], "relaxed_in": "r²SCAN", "starting_structure": "a calculated one from the Alexandria database"}, "ground_state": {"method": "r²SCAN", "program": "our DFT code", "energy_above_hull_meV_per_atom": 52, "magnetic_order": "none"}, "notes_on_the_results": {"notes": ["In 10²¹ V/m², Vzz comes out as −0.15 (asymmetry 0.07) at Mg3. That isn't given as a value, since it changes much with the k-points.", "At In1, a coarser mesh of k-points changes the gradient by 16%.", "At In2, a coarser mesh of k-points changes the gradient by 14%.", "By Löwdin's projections, In1's p orbital along the axis of Vzz holds 0.78 electrons, and the two across it 0.95 each on average; In2's p orbital along the axis of Vzz holds 1.07 electrons, and the two across it 0.81 each on average. These counts move charge from anions to cations, so they compare only between sites with like neighbours, and to about 0.03 electron. In our tests such counts followed large changes of a gradient, but not always those of about 10%.", "At Mg1, Mg2 and Pd, a coarser mesh of k-points may change the gradient by up to a quarter, or by 0.04 × 10²¹ V/m² where it is small."]}, "run_times": {"this_property": ["Our DFT code, r²SCAN single point with electric field gradients, 2 runs (12 atoms): 10 s (768 k-points) and 12 s (400 k-points) on 16 vCPUs.", "Our DFT code, r²SCAN single point (12 atoms, 400 k-points): 20 s on 16 vCPUs (Intel Xeon).", "Together these used 11 vCPU-minutes."]}}